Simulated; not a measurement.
{"formula": "K3BP2", "space_group": "C2/c", "property": "surface energy and band edges", "of": {"face": "(1 1 0)", "termination": "KP, with K at 0.64 Å beneath it as cut"}, "method": {"name": "r²SCAN+rVV10 on a slab, with HSE06 for the band edges that are marked so", "program": "dft", "known_error": "In our tests on ten faces, ionisation energies were on average 0.4 eV off in HSE06 and 0.8 in r²SCAN, and up to 1.1 and 1.7 too low (MgO), and seven faces' affinities 0.3 and 0.4 eV off on average, and up to 0.9 and 1.2; the surface energy is untested."}, "notes": ["The band edges are the crystal's own, and leave out the face's states in the gap.", "The slab is bare and stoichiometric. A learned potential (PET-OMat) chose its cut and starting positions, from which r²SCAN+rVV10 relaxed it, with its middle held. A reconstruction may have been missed.", "The remaining notes are on the crystal's structure and ground state.", "The gap in r²SCAN+rVV10 is typically 20 to 30% too narrow, by our tests."], "values": {"surface_energy_J_per_m2": 0.35, "ionisation_energy_eV": 3.15, "electron_affinity_eV": 1.17, "ionisation_energy_hse06_eV": 3.34, "electron_affinity_hse06_eV": 0.93, "gap_at_face_eV": 1.84, "filled_surface_states_above_valence_top_eV": 0.14, "tensile_surface_stress_averaged_over_directions_N_per_m": 0.1, "outer_atoms_move_out_from_slab_middle_A": {"K": 0.08, "P": -0.24}}, "structure": {"cell": {"a": 9.245, "b": 8.787, "c": 8.996, "beta": 111.52}, "sites": [["K", "4e", 0, 0.152, 0.25], ["K", "8f", 0.2049, 0.4492, 0.9829], ["B", "4e", 0, 0.7826, 0.25], ["P", "8f", 0.1279, 0.2217, 0.6443]], "relaxed_in": "r²SCAN+rVV10", "starting_structure": "a measured one from the Crystallography Open Database", "slab": {"atoms": 36, "thickness_A": 18.4, "surface_cell": {"a": 6.38, "b": 9.0, "gamma": 74.6}}}, "ground_state": {"method": "r²SCAN+rVV10", "program": "dft", "energy_above_hull_meV_per_atom": 0, "magnetic_order": "none"}, "notes_on_the_results": {"notes": ["The cut breaks 14.5 K–P (3.40 to 3.49 Å) and 3.6 K–B (3.03 Å) bonds per nm², besides 9.0 K–K (3.59 to 4.16 Å) contacts, for the two new faces together.", "Another cut of this face gives 0.44 J/m²."]}, "run_times": {"this_property": ["The learned potential PET-OMat, first guess at the structure, which DFT may not use (12 atoms): 9 s on 4 vCPUs (AMD EPYC).", "The learned potential PET-OMat, screening and relaxations of candidate slabs, 3 runs (at most 128 atoms): from 36 s (1 face) to 5.4 min (16 faces) on 16 vCPUs, summing to 6.8 min.", "r²SCAN+rVV10 relaxation in a fixed cell (24 atoms, 6 k-points, cell with vacuum, 5 steps): 41 s on 4 vCPUs (Intel Xeon 6975P-C).", "r²SCAN+rVV10 single point, 4 runs: from 7 s (12 atoms, 48 k-points) to 63 s (24 atoms, 12 k-points, cell with vacuum) on 4 vCPUs (Intel Xeon), summing to 96 s.", "r²SCAN+rVV10 relaxation in a fixed cell, 7 runs (cell with vacuum): from 8 s (24 atoms, 6 k-points, 5 steps) to 35 s (36 atoms, 6 k-points, 4 steps) on 16 vCPUs, summing to 2.6 min.", "r²SCAN+rVV10 single point, 7 runs (cell with vacuum): from 7 s (24 atoms, 12 k-points) to 33 s (36 atoms, 12 k-points) on 16 vCPUs (Intel Xeon), summing to 2.6 min.", "r²SCAN+rVV10 single point, 4 runs (24 atoms, 4 k-points, cell with vacuum): 26 to 31 s each on 4 vCPUs (Intel Xeon), summing to 1.9 min.", "r²SCAN+rVV10 single point with band energies, 4 runs (36 atoms, cell with vacuum): from 45 s (12 k-points, bands at 20 k-points) to 66 s (12 k-points, bands at 17 k-points) on 16 vCPUs (Intel Xeon), summing to 3.8 min.", "r²SCAN+rVV10 single point with band energies, 2 runs (12 atoms, bands at 1 k-point): 9 s (45 k-points) and 9 s (30 k-points) on 4 vCPUs (Intel Xeon).", "HSE06 single point with band energies (12 atoms, 45 k-points, bands at 4 k-points): 8 s on 16 vCPUs (AMD EPYC).", "HSE06 single point, 4 runs (24 atoms, 4 k-points, cell with vacuum): 12 to 31 s each on 16 vCPUs (Intel Xeon), summing to 1.7 min.", "Together these used 5.0 vCPU-hours.", "These runs were for 4 cuts of its faces together."]}}